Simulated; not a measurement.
{"series": "Guests put into the same voids of amorphous Cu₅₀Ta₅₀, in which only the guest changes", "guest": "Cu", "host": "amorphous Cu₅₀Ta₅₀", "what": "One extra Cu atom, put in turn into each cell's roomiest void and the roomiest that lies 4.5 Å or more from that, and the lowest way that was found out of the place in which it comes to rest. That can be the site of a host atom, which it has pushed away. These are single hops, often uphill or with neighbours moving too, and not a path across the film.", "method": "Plane-wave PAW DFT in our DFT code, in neutral cells at the host's own lattice, with a Gaussian smearing of 0.1 eV and no vibrational terms. r²SCAN relaxed the atoms to about 0.025 eV/Å, and ran climbing-image elastic bands to 0.06, at the one k-point (¼, ¼, ¼) and without the program's default test that a top has only one unstable direction. Its energies are single points with a search for lower electronic states, on a shifted 2×2×2 mesh, with a smooth cutoff centred on 510 eV, and are extrapolated to no smearing. PBEsol and RPBE have the same structures, scaled to the host's volume in that functional, with no relaxation or search of their own, so a very low barrier can come out negative. They start from r²SCAN's state, or for a foreign guest from V to Ni afresh, with a moment on it.", "search": "The learned potential PET-MAD-S 1.6 let the guest fall, up to six times, to any lower state that it found within 2 Å or behind a barrier under 0.3 eV. It then pulled it in up to 16 directions until it rested in a well 2 Å or more away, and relaxed up to six of those paths. r²SCAN ran up to four of the lowest. From r²SCAN's start, the learned potential PET-MAD then made bands to up to 32 points around the guest, and r²SCAN ran up to three of the lowest. Where r²SCAN met a lower start, both searches proposed again from there, for up to six rounds in all. r²SCAN's lowest band from the last start that moves the guest 1.8 Å or more is given, with any that ends in a well preferred.", "definitions": "The solution energy is the cell's with the guest, less the host's and that of an atom of the guest's element. Where the host relaxed to a lower state once the guest was taken out, that state is the reference (host_settled_by_eV). The barrier is the path's top over its start, and the top over the element is the sum of those two. Any settling of the glass along the path counts in its top and end. An element's reference is its crystal, relaxed in each functional: face-centred cubic Cu. A rate is (kT/h) exp(−barrier/kT), with that prefactor assumed, for a guest that is already at the start. It ignores the hop back, and so is no rate of diffusion. Neighbours lie within 0.45 Å of the sum of the two covalent radii. Charges and volumes are Bader's, and are null where the program warned of unstable basins at or beside the guest, and for Be, whose charges proved erratic. Moments are Hirshfeld's, and in a host that is otherwise no magnet a small one on the cell alone may be an artefact. atoms_near lists those within 3.6 Å of the guest, by their x, y and z from it in Å. band is at the one k-point, and gives each image's distance of the guest from its start in Å, and its energy in eV. Of the other bands, an unfinished one was usually stopped as too high, so its top is no saddle, and one to no well ends under 0.05 eV below its top. band's_warnings are the program's own codes. estimated_change_at_a_relaxed_volume_eV comes from the pressures and the bulk modulus, and isn't included in any value.", "lab_check": "This missed its check. In 16 scored cases in glasses of metals alone, the main method's mean barrier was on average 48% from the measured activation energy of diffusion (Hahn et al., 1987; Dörner and Mehrer, 1991; Sharma et al., 1994; Faupel et al., 2003; Rigoni et al., 2024), and too low in all, where our mark was 20%. So these single hops' barriers and rates shouldn't be taken for those of long-range diffusion. Changes between guests in one glass were off by a mean of 0.18 eV, or 65% of their measured size, and 8 of the 8 over 0.3 eV had the right sign. Ag's mean barrier in CuZr was 32% over a doubtful measurement that we had set aside beforehand. No solution energy was checked.", "known_errors": "Sites differ, so in nitrides and carbides a case's mean solution energy has a standard error of about 0.24 eV (34% of its typical size), and its mean barrier one of 0.23 eV (18%). In other hosts those are 0.16 eV (26%) and 0.18 eV (16%). A missed path leaves a barrier too high, and a missed site leaves a solution energy too high and usually its barrier too low. A settling of the glass that no run exposed counts as binding, and leaves a solution energy too low. The later rounds of the search lowered the first round's top by over 0.1 eV in 161 of 791 voids. In 5% of hops the motion across the top is chiefly the host's, so the barrier of the guest's own step may differ. In 15 cases, a search twice as hard from another seed moved 90 solution energies by a mean of 0.24 eV (31% of their mean size): 22 down and 14 up by over 0.1 eV, and at worst by 2.0. It moved 88 barriers by a mean of 0.29 eV (22% of their mean size): 22 down and 24 up by over 0.1 eV, and at worst by 2.5. It moved those 15 cases' mean barriers by a mean of 0.16 eV (12% of their mean size). Going from the one k-point to the mesh moved 1309 barriers of voids and vacancies by a mean of 0.05 eV (5% of their mean size), and a 3×3×3 mesh then moved 16 voids' barriers by a mean of 0.02 eV (1% of their mean size). VASP's r²SCAN, on the same structures, differed from 23 barriers by a mean of 0.005 eV (0.5% of their mean size). The test of a top's order left 13 voids' barriers unchanged, 12 of them in metallic glasses. Three more, in trial cells of nitrides, gave no comparison, as the repeat found a lower start. No larger cell was tried.", "the_host": {"cells": "3 periodic cells with no surface, chosen from four or five for a low energy and no strong Bragg peak, though so small a cell can be partly ordered or demixed. Learned potentials quenched them from the melt (NEP89, under 1 GPa, at about 2 K/ps; PET-MAD-S 1.6 at about 50 K/ps). The learned PET-MAD-S 1.6 annealed each briefly and kept whichever of 550 or more local disturbances, swaps of unlike atoms among them, lowered it, and r²SCAN relaxed it to about zero stress. Such a glass can still settle further, and a deposited film can be more porous, less pure or crystalline.", "atoms_in_a_cell": {"Cu": 50, "Ta": 50}, "in_r²SCAN_without_spin": {"density_g_cm3": 13.54, "one_cell's_rough_bulk_modulus_GPa": 190, "states_at_the_Fermi_level_per_eV_and_atom": 0.66}}, "over_the_voids": {"solution_energy_eV": {"count": 6, "mean": {"RPBE": 0.56}, "r²SCAN's_range": [0.37], "r²SCAN's_standard_error": 0.07, "methods'_agreement_beyond_0.05_eV": {"on_each_member's_sign": {"agree": 6, "disagree": 0}, "on_each_pair's_order": {"agree": 8, "disagree": 1, "too_close_to_tell": 6}}}, "barrier_eV": {"count": 6, "mean": {"r²SCAN": 0.92, "PBEsol": 0.93, "RPBE": 0.81}, "r²SCAN's_standard_error": 0.15, "methods'_agreement_beyond_0.05_eV": {"on_each_member's_sign": {"agree": 6, "disagree": 0}, "on_each_pair's_order": {"agree": 14, "disagree": 0, "too_close_to_tell": 1}}}, "top_over_the_element_eV": {"count": 6, "mean": {"r²SCAN": 1.45, "PBEsol": 1.46, "RPBE": 1.37}, "r²SCAN's_standard_error": 0.19, "methods'_agreement_beyond_0.05_eV": {"on_each_member's_sign": {"agree": 6, "disagree": 0}, "on_each_pair's_order": {"agree": 13, "disagree": 0, "too_close_to_tell": 2}}}}, "voids": [{"cell": 1, "solution_energy_eV": {"r²SCAN": 0.73, "PBEsol": 0.76, "RPBE": 0.76}, "barrier_eV": {"r²SCAN": 0.8, "PBEsol": 0.78, "RPBE": 0.65}, "top_over_the_element_eV": {"r²SCAN": 1.53, "PBEsol": 1.54, "RPBE": 1.41}, "end_over_start_eV": {"r²SCAN": 0.75, "PBEsol": 0.69, "RPBE": 0.59}, "log10_of_the_hop's_rate_per_s": {"100 °C": {"r²SCAN": 2.1, "PBEsol": 2.3, "RPBE": 4.1, "spread": 2.0}, "400 °C": {"r²SCAN": 7.2, "PBEsol": 7.3, "RPBE": 8.3, "spread": 1.1}}, "in_r²SCAN": {"start's_distance_from_the_void_Å": 0.8, "at_the_start": {"neighbours": {"Cu": {"count": 7, "shortest_Å": 2.24, "mean_Å": 2.53}, "Ta": {"count": 5, "shortest_Å": 2.49, "mean_Å": 2.9}}, "charge_e": -0.42, "volume_Å³": 12.4, "moment_μB": 0.0}, "host_atoms_displaced_over_1_Å_at_the_start": {}, "rise_in_the_cell's_pressure_on_insertion_GPa": 1.61, "estimated_change_at_a_relaxed_volume_eV": {"solution_energy": -0.06, "barrier": -0.03}, "at_the_top": {"neighbours": {"Cu": {"count": 7, "shortest_Å": 2.24, "mean_Å": 2.43}, "Ta": {"count": 3, "shortest_Å": 2.43, "mean_Å": 2.85}}, "charge_e": -0.33, "volume_Å³": 12.0, "moment_μB": 0.0, "atoms_near": "Cu -1.08 1.96 -0.15; Cu -1.79 0.23 1.37; Cu 1.63 -1.13 1.19; Cu 1.96 1.30 -0.16; Cu -0.99 0.13 -2.17; Cu -1.64 -1.70 -0.40; Ta 1.18 -1.43 -1.57; Ta 0.51 1.34 2.35; Cu -0.31 -1.25 2.77; Ta 0.74 2.31 -2.34; Ta -3.39 0.46 -0.65; Cu 0.61 3.44 0.19; Cu 3.48 -0.68 -0.29"}, "moving_most_across_the_top": "the guest", "at_the_end": {"neighbours": {"Cu": {"count": 7, "shortest_Å": 2.29, "mean_Å": 2.47}, "Ta": {"count": 4, "shortest_Å": 2.56, "mean_Å": 2.87}}, "charge_e": -0.35, "volume_Å³": 12.3, "moment_μB": 0.0}, "jump_Å": 2.72, "neighbours_left_behind": 6, "other_atoms_that_moved_over_1_Å": ["Cu 1.8"], "band": [[0.0, 0.0], [0.4, 0.14], [0.8, 0.41], [1.3, 0.56], [1.6, 0.69], [2.1, 0.82], [2.5, 0.72], [2.7, 0.68]], "other_bands'_tops_eV": ["0.82", "1.32", "1.28 (unfinished)", "1.57 (unfinished)", "1.60 (unfinished)"], "moved_with_spin": false, "rise_in_the_cell's_pressure_from_start_to_top_GPa": 0.33}}, {"cell": 1, "solution_energy_eV": {"r²SCAN": 0.45, "PBEsol": 0.39, "RPBE": 0.4}, "barrier_eV": {"r²SCAN": 0.86, "RPBE": 0.72}, "top_over_the_element_eV": {"r²SCAN": 1.31, "PBEsol": 1.23, "RPBE": 1.12}, "end_over_start_eV": {"r²SCAN": 0.72, "PBEsol": 0.69, "RPBE": 0.65}, "log10_of_the_hop's_rate_per_s": {"100 °C": {"r²SCAN": 1.3, "PBEsol": 1.5, "RPBE": 3.2, "spread": 1.9}, "400 °C": {"r²SCAN": 6.7, "PBEsol": 6.8, "RPBE": 7.8, "spread": 1.1}}, "in_r²SCAN": {"start's_distance_from_the_void_Å": 0.7, "at_the_start": {"neighbours": {"Cu": {"count": 5, "shortest_Å": 2.37, "mean_Å": 2.54}, "Ta": {"count": 6, "shortest_Å": 2.42, "mean_Å": 2.75}}, "charge_e": -0.6, "volume_Å³": 13.2, "moment_μB": 0.0, "atoms_near": "Cu -1.70 1.15 -1.18; Cu 0.38 2.31 -0.52; Ta 1.74 -1.64 -0.38; Cu 0.80 -0.97 2.09; Ta -1.01 1.39 1.91; Cu 0.61 0.87 -2.49; Ta -0.74 -1.43 -2.19; Ta -2.58 -0.76 0.49; Cu 2.43 1.00 -0.94; Ta -0.57 -2.95 0.36; Ta 1.89 1.42 1.89"}, "host_atoms_displaced_over_1_Å_at_the_start": {"Ta": 1}, "rise_in_the_cell's_pressure_on_insertion_GPa": 1.45, "estimated_change_at_a_relaxed_volume_eV": {"solution_energy": -0.05, "barrier": -0.03}, "at_the_top": {"neighbours": {"Cu": {"count": 2, "shortest_Å": 2.31, "mean_Å": 2.59}, "Ta": {"count": 8, "shortest_Å": 2.34, "mean_Å": 2.8}}, "charge_e": -0.85, "volume_Å³": 14.4, "moment_μB": 0.0, "atoms_near": "Cu 1.66 0.31 1.58; Ta -2.27 0.60 -0.02; Ta 0.42 -2.31 -0.62; Ta 2.23 0.36 -1.06; Ta -0.93 -0.03 2.57; Ta -0.24 2.53 1.22; Cu -0.84 2.17 -1.68; Ta 0.13 -0.25 -2.86; Ta -2.12 -1.63 -1.81; Cu 0.13 -2.55 2.20; Ta -2.40 -2.32 0.88; Cu 1.23 3.17 -0.99"}, "moving_most_across_the_top": "the guest", "at_the_end": {"neighbours": {"Cu": {"count": 2, "shortest_Å": 2.34, "mean_Å": 2.49}, "Ta": {"count": 9, "shortest_Å": 2.42, "mean_Å": 2.85}}, "charge_e": -0.81, "volume_Å³": 14.3, "moment_μB": 0.0}, "jump_Å": 2.24, "neighbours_left_behind": 5, "other_atoms_that_moved_over_1_Å": ["Ta 1.3"], "band": [[0.0, 0.0], [0.3, 0.07], [0.7, 0.19], [1.1, 0.61], [1.6, 0.86], [2.0, 0.73], [2.2, 0.71]], "other_bands'_tops_eV": ["0.86", "1.17", "1.17", "1.56", "1.57 (unfinished)"], "moved_with_spin": false, "rise_in_the_cell's_pressure_from_start_to_top_GPa": 0.35}}, {"cell": 2, "solution_energy_eV": {"r²SCAN": 0.4, "PBEsol": 0.39, "RPBE": 0.43}, "barrier_eV": {"r²SCAN": 1.11, "PBEsol": 1.13, "RPBE": 1.14}, "top_over_the_element_eV": {"r²SCAN": 1.51, "PBEsol": 1.52, "RPBE": 1.58}, "end_over_start_eV": {"r²SCAN": -0.26, "PBEsol": -0.29, "RPBE": -0.21}, "log10_of_the_hop's_rate_per_s": {"100 °C": {"r²SCAN": -2.1, "PBEsol": -2.3, "RPBE": -2.5, "spread": 0.4}, "400 °C": {"r²SCAN": 4.8, "PBEsol": 4.7, "RPBE": 4.6, "spread": 0.2}}, "in_r²SCAN": {"start's_distance_from_the_void_Å": 0.6, "at_the_start": {"neighbours": {"Cu": {"count": 11, "shortest_Å": 2.27, "mean_Å": 2.57}, "Ta": {"count": 1, "shortest_Å": 3.4, "mean_Å": 3.4}}, "charge_e": -0.03, "volume_Å³": 11.9, "moment_μB": 0.0}, "host_atoms_displaced_over_1_Å_at_the_start": {"Cu": 2}, "rise_in_the_cell's_pressure_on_insertion_GPa": 1.36, "estimated_change_at_a_relaxed_volume_eV": {"solution_energy": -0.05, "barrier": -0.02}, "at_the_top": {"neighbours": {"Cu": {"count": 5, "shortest_Å": 2.33, "mean_Å": 2.39}, "Ta": {"count": 4, "shortest_Å": 2.62, "mean_Å": 2.76}}, "charge_e": -0.36, "volume_Å³": 13.0, "moment_μB": 0.0, "atoms_near": "Cu 0.10 -2.06 1.07; Cu -1.74 1.59 -0.35; Cu -0.88 0.29 -2.21; Cu 0.71 2.20 0.67; Cu -1.55 -0.22 1.87; Ta 2.23 0.88 -1.06; Ta -1.27 -1.97 -1.39; Ta 2.38 -0.62 1.37; Ta 1.76 -2.01 -1.09; Cu 0.06 2.41 -2.15; Cu 1.11 1.26 2.88; Cu 0.36 -1.04 3.19; Ta -3.44 -0.67 -0.10"}, "moving_most_across_the_top": "Cu, 2.4 Å from the guest", "at_the_end": {"neighbours": {"Cu": {"count": 6, "shortest_Å": 2.38, "mean_Å": 2.51}, "Ta": {"count": 5, "shortest_Å": 2.59, "mean_Å": 2.8}}, "charge_e": -0.4, "volume_Å³": 13.0, "moment_μB": 0.0}, "jump_Å": 3.83, "neighbours_left_behind": 9, "other_atoms_that_moved_over_1_Å": ["Cu 2.4", "Cu 2.4", "Cu 2.3", "Ta 2.2"], "band": [[0.0, 0.0], [0.8, 0.24], [1.6, 0.37], [2.2, 0.45], [2.7, 0.89], [3.2, 0.99], [3.5, 1.09], [3.8, 1.01], [3.8, 0.67], [3.8, 0.11], [3.8, -0.22]], "other_bands'_tops_eV": ["1.11", "1.11", "1.39 (unfinished)", "1.45 (unfinished)", "1.81 (unfinished)"], "moved_with_spin": false, "rise_in_the_cell's_pressure_from_start_to_top_GPa": 0.29}}, {"cell": 2, "solution_energy_eV": {"r²SCAN": 0.37, "PBEsol": 0.39, "RPBE": 0.5}, "barrier_eV": {"r²SCAN": 0.91, "PBEsol": 0.92, "RPBE": 0.85}, "top_over_the_element_eV": {"r²SCAN": 1.28, "PBEsol": 1.31, "RPBE": 1.35}, "end_over_start_eV": {"r²SCAN": 0.0, "PBEsol": 0.0, "RPBE": 0.0}, "log10_of_the_hop's_rate_per_s": {"100 °C": {"r²SCAN": 0.6, "PBEsol": 0.4, "RPBE": 1.4, "spread": 1.0}, "400 °C": {"r²SCAN": 6.3, "PBEsol": 6.2, "RPBE": 6.8, "spread": 0.6}}, "in_r²SCAN": {"start's_distance_from_the_void_Å": 2.9, "at_the_start": {"neighbours": {"Cu": {"count": 5, "shortest_Å": 2.26, "mean_Å": 2.42}, "Ta": {"count": 6, "shortest_Å": 2.42, "mean_Å": 2.86}}, "charge_e": -0.51, "volume_Å³": 12.9, "moment_μB": 0.0, "atoms_near": "Cu -0.66 2.11 0.47; Cu 2.14 -0.78 -0.32; Cu 0.97 0.91 1.94; Ta -1.02 -2.16 0.44; Cu -1.70 -0.23 -1.73; Ta 1.01 0.46 -2.36; Cu 0.32 -2.01 -1.88; Ta -2.68 0.57 0.94; Ta 2.11 2.00 -0.24; Ta 1.38 -2.11 1.83; Ta -0.89 -0.68 2.97"}, "host_atoms_displaced_over_1_Å_at_the_start": {}, "rise_in_the_cell's_pressure_on_insertion_GPa": 1.4, "estimated_change_at_a_relaxed_volume_eV": {"solution_energy": -0.05, "barrier": -0.01}, "at_the_top": {"neighbours": {"Cu": {"count": 4, "shortest_Å": 2.21, "mean_Å": 2.34}, "Ta": {"count": 4, "shortest_Å": 2.46, "mean_Å": 2.55}}, "charge_e": -0.64, "volume_Å³": 12.8, "moment_μB": 0.0}, "moving_most_across_the_top": "Cu, 2.2 Å from the guest", "at_the_end": {"neighbours": {"Cu": {"count": 3, "shortest_Å": 2.26, "mean_Å": 2.37}, "Ta": {"count": 6, "shortest_Å": 2.55, "mean_Å": 2.69}}, "charge_e": -0.71, "volume_Å³": 13.6, "moment_μB": 0.0}, "jump_Å": 2.26, "neighbours_left_behind": 7, "other_atoms_that_moved_over_1_Å": ["Cu 2.3"], "band": [[0.0, 0.0], [0.5, 0.11], [1.1, 0.26], [1.7, 0.45], [2.2, 0.68], [2.4, 0.9], [2.3, 0.64], [2.2, 0.49], [2.2, 0.16], [2.3, 0.0]], "other_bands'_tops_eV": ["0.90", "1.46", "1.62 (unfinished)", "1.68 (unfinished)", "1.72 (unfinished)"], "moved_with_spin": false, "rise_in_the_cell's_pressure_from_start_to_top_GPa": 0.19}}, {"cell": 3, "took_the_site_of_a_host_atom": "Cu", "barrier_eV": {"PBEsol": 1.56, "RPBE": 1.23}, "end_over_start_eV": {"r²SCAN": 0.0, "PBEsol": 0.0, "RPBE": 0.0}, "log10_of_the_hop's_rate_per_s": {"100 °C": {"r²SCAN": -7.1, "PBEsol": -8.1, "RPBE": -3.7, "spread": 4.4}, "400 °C": {"r²SCAN": 2.0, "PBEsol": 1.5, "RPBE": 3.9, "spread": 2.4}}, "in_r²SCAN": {"start's_distance_from_the_void_Å": 3.3, "at_the_start": {"neighbours": {"Cu": {"count": 5, "shortest_Å": 2.37, "mean_Å": 2.45}, "Ta": {"count": 7, "shortest_Å": 2.75, "mean_Å": 3.04}}, "charge_e": -0.32, "volume_Å³": 13.4, "moment_μB": 0.0, "atoms_near": "Cu -1.17 -0.03 -2.06; Cu -0.64 -2.19 0.71; Cu 0.45 1.76 1.55; Cu 1.60 -1.96 -0.25; Cu -2.48 0.27 0.63; Ta 2.65 0.29 0.68; Ta 1.89 0.02 -2.10; Ta 1.35 2.43 -0.72; Ta -0.98 -0.10 2.81; Cu -2.43 -1.79 -0.90; Ta -1.93 2.37 -1.00; Ta -0.09 -2.56 -2.09; Ta 1.50 -1.56 2.53"}, "host_atoms_displaced_over_1_Å_at_the_start": {"Cu": 5, "Ta": 1}, "rise_in_the_cell's_pressure_on_insertion_GPa": 1.61, "estimated_change_at_a_relaxed_volume_eV": {"solution_energy": -0.06, "barrier": -0.08}, "at_the_top": {"neighbours": {"Cu": {"count": 5, "shortest_Å": 2.34, "mean_Å": 2.57}, "Ta": {"count": 5, "shortest_Å": 2.62, "mean_Å": 2.89}}, "charge_e": -0.39, "volume_Å³": 14.0, "moment_μB": 0.0, "atoms_near": "Cu 0.15 -0.97 2.13; Cu -1.87 -1.32 -0.57; Cu 0.50 2.00 -1.52; Cu 0.26 -0.09 -2.56; Ta 2.51 -0.27 -0.70; Ta -1.55 2.11 0.44; Ta 1.81 2.14 0.63; Cu -2.15 -0.01 2.13; Ta 0.33 -2.93 -0.91; Cu 1.73 -2.39 1.11; Cu 0.70 1.40 2.81; Ta -2.27 0.90 -2.12; Cu -1.37 -2.63 1.40; Ta 2.93 -0.07 2.01"}, "moving_most_across_the_top": "Cu, 3.3 Å from the guest", "at_the_end": {"neighbours": {"Cu": {"count": 6, "shortest_Å": 2.37, "mean_Å": 2.61}, "Ta": {"count": 5, "shortest_Å": 2.59, "mean_Å": 2.86}}, "charge_e": -0.45, "volume_Å³": 14.1, "moment_μB": 0.0}, "jump_Å": 2.38, "neighbours_left_behind": 6, "other_atoms_that_moved_over_1_Å": ["Cu 2.5", "Cu 2.4", "Cu 2.4"], "band": [[0.0, 0.0], [0.2, 0.07], [0.6, 0.36], [0.9, 0.66], [1.2, 1.2], [1.5, 1.42], [1.7, 1.25], [1.9, 0.78], [2.1, 0.45], [2.3, 0.08], [2.4, 0.0]], "other_bands'_tops_eV": ["1.42", "1.76", "1.77", "2.23", "1.77 (unfinished)"], "moved_with_spin": false, "rise_in_the_cell's_pressure_from_start_to_top_GPa": 0.78}}, {"cell": 3, "barrier_eV": {"PBEsol": 0.34, "RPBE": 0.24}, "end_over_start_eV": {"PBEsol": -0.2, "RPBE": -0.17}, "log10_of_the_hop's_rate_per_s": {"100 °C": {"r²SCAN": 8.0, "PBEsol": 8.3, "RPBE": 9.6, "spread": 1.6}, "400 °C": {"r²SCAN": 10.4, "PBEsol": 10.6, "RPBE": 11.3, "spread": 0.9}}, "in_r²SCAN": {"start's_distance_from_the_void_Å": 0.6, "at_the_start": {"neighbours": {"Cu": {"count": 3, "shortest_Å": 2.24, "mean_Å": 2.42}, "Ta": {"count": 6, "shortest_Å": 2.48, "mean_Å": 2.66}}, "charge_e": -0.76, "volume_Å³": 13.5, "moment_μB": 0.0}, "host_atoms_displaced_over_1_Å_at_the_start": {}, "rise_in_the_cell's_pressure_on_insertion_GPa": 1.54, "estimated_change_at_a_relaxed_volume_eV": {"solution_energy": -0.06, "barrier": -0.01}, "at_the_top": {"neighbours": {"Cu": {"count": 7, "shortest_Å": 2.31, "mean_Å": 2.55}, "Ta": {"count": 3, "shortest_Å": 2.5, "mean_Å": 2.64}}, "charge_e": -0.34, "volume_Å³": 12.9, "moment_μB": 0.0}, "moving_most_across_the_top": "the guest", "at_the_end": {"neighbours": {"Cu": {"count": 7, "shortest_Å": 2.44, "mean_Å": 2.5}, "Ta": {"count": 4, "shortest_Å": 2.7, "mean_Å": 2.87}}, "charge_e": -0.25, "volume_Å³": 12.8, "moment_μB": 0.0}, "jump_Å": 2.51, "neighbours_left_behind": 5, "other_atoms_that_moved_over_1_Å": ["Cu 2.4", "Cu 1.3", "Cu 1.2"], "band": [[0.0, 0.0], [0.3, 0.13], [0.7, 0.26], [1.4, 0.35], [1.8, 0.3], [2.1, 0.28], [2.5, -0.19]], "other_bands'_tops_eV": ["0.35", "1.06", "0.35 (to no well)", "1.00 (unfinished)", "1.17 (unfinished)"], "moved_with_spin": false, "rise_in_the_cell's_pressure_from_start_to_top_GPa": 0.17}}], "run_times": ["a search for paths on the learned potential PET-MAD-S 1.6 (101 atoms): 1,775 s on 16 vCPUs (Intel Xeon).", "r²SCAN relaxations and elastic bands in our DFT code, for a guest in a void, 12 runs (101 atoms): 52 to 151 s each on one H200.", "searches for saddles and their ends with the learned potential PET-MAD, and not DFT, 6 runs (101 atoms): 1,613 to 4,001 s each on 16 vCPUs (AMD EPYC, Intel Xeon).", "searches for lower electronic states, and single points in r²SCAN, PBEsol and RPBE, in our DFT code, 8 runs (100 to 101 atoms): 49 to 139 s each on one H200.", "r²SCAN relaxation of an element's crystal in our DFT code (1 atoms): 9 s on 8 vCPUs (AMD EPYC).", "PBEsol relaxation of an element's crystal in our DFT code (1 atoms): 7 s on 8 vCPUs (AMD EPYC).", "RPBE relaxation of an element's crystal in our DFT code (1 atoms): 8 s on 8 vCPUs (AMD EPYC).", "searches for lower electronic states, and single points in r²SCAN, PBEsol and RPBE, in our DFT code (100 atoms): 58 s on one H100."]}